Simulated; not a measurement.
{"formula": "LaMnFeC2", "space_group": "I-4m2", "property": "magnetic moments under pressure", "method": {"name": "r²SCAN, from cells of slightly less and more volume with the shape and atoms relaxed, at 0 K", "program": "dft", "known_error": "In our tests of r²SCAN on three strongly magnetic metals, the net moment's fall with pressure was within 12% of the measured one in two of them, but three times too small in YFe₂, and in 29 crystals whose d ln m/d ln V was 1 or more, another meta-GGA found no magnetic order in half, and typically differed by a factor of two in the rest."}, "notes": ["The remaining notes are on the crystal's structure and ground state.", "r²SCAN puts the magnetic metals Cr, Fe and Co too low in energy beside many of their compounds, so one that has been made can seem unstable, most of all where that element is among its competing phases.", "r²SCAN can give a metal moments that are too large, or that the real one lacks, and can choose the wrong order."], "values": {"log_moment_slope_with_log_volume": 0.85, "hydrostatic_bulk_modulus_GPa": 161}, "structure": {"cell": {"a": 3.391, "c": 10.97}, "sites": [["La", "2a", 0, 0, 0], ["Mn", "2c", 0, 0.5, 0.25], ["Fe", "2d", 0, 0.5, 0.75], ["C", "4e", 0, 0, 0.344]], "relaxed_in": "r²SCAN", "starting_structure": "a calculated one from the Alexandria database"}, "ground_state": {"method": "r²SCAN", "program": "dft", "energy_above_hull_meV_per_atom": 101, "magnetic_order": "ferromagnetic"}, "notes_on_the_results": {"notes": ["With 2% less and more volume (steps of 0.02 in ln V), and the shape and atoms relaxed, in the same magnetic order, the pressure changes by +3.36 and −3.06 GPa, which is a bulk modulus of 161 GPa. Each 1% of volume changes a by 0.30% and c by 0.39%.", "The integral of the spin density's size, which is 0.77 μB per atom, changes by −1.74% when squeezed and by +1.65% when stretched, so d ln m/d ln V is 0.85. The net moment changes by −0.032 and +0.028 μB per formula unit."]}, "run_times": {"this_property": ["r²SCAN relaxation in a fixed cell, 7 runs (5 atoms, 1,728 k-points, spin-polarised): from 16 s to 24 s (both of those: 3 steps) on 16 vCPUs (AMD EPYC), summing to 2.3 min."]}}